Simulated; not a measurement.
{"formula": "Eu2O2(SO4)", "space_group": "C2/c", "property": "relaxed structure and ground state", "method": {"name": "r²SCAN+D4", "program": "dft", "in_general": "The crystal is relaxed with density functional theory in a plane-wave PAW code, using r²SCAN+D4, with spin. That is r²SCAN, a meta-GGA functional, with the D4 correction for dispersion forces. DFT starts from a learned potential's guess (PET-MAD or PET-OMat) where that lies near the starting structure, and from the starting structure too where the guess goes far. A few collinear magnetic orders are tried wherever a moment survives, and the relaxation keeps the starting symmetry unless such an order lowers it. All this is at 0 K, for perfectly ordered crystals, without zero-point energy, spin–orbit coupling or a Hubbard U. D4 adds an attraction between pairs of atoms, whose strength goes by their elements, their numbers of neighbours and their estimated charges, and a term for triples. For many elements the pairs' strength can change abruptly with the number of neighbours, which put steps of up to 40 meV per atom in the energies of their measured crystals as we scaled the cells. Such steps turned up with Be, Na, Mg, K, Ca, Cr, Mn, Fe, Co, Ni, Rb, Sr, Tc, Ru, Pd, In, Sn, Cs, Ba, Eu, Re, Os, Tl and Pb, though seldom with some of them. Smaller ones, of up to about 7 meV per atom, also turned up with some of the other elements, most often Mo and W.", "caveats": ["r²SCAN can make the volume of a compound of divalent Eu 5% too small. It also binds trivalent Eu too weakly, by about 0.6 eV for each Eu atom beyond its usual error, in our test against measurement.", "The ground state's runs didn't search the filling of the open d or f shell, so a state of lower energy, perhaps with a gap, may have been missed."]}, "notes": ["r²SCAN can make the volume of a compound of divalent Eu 5% too small. It also binds trivalent Eu too weakly, by about 0.6 eV for each Eu atom beyond its usual error, in our test against measurement.", "The dispersion term of r²SCAN+D4 can change abruptly with an atom's number of neighbours. As we scaled measured crystals' cells, this put steps of up to 4 meV per atom in the energies of some with Eu. We didn't check this crystal or its elements' references for such a step. One could make its cell and energy wrong."], "caution": "Some of these results are doubtful; see the notes after them.", "structure": {"cell": {"a": 13.808, "b": 4.169, "c": 8.083, "beta": 107.4}, "sites": [["Eu", "8f", 0.1681, 0.01, 0.0835], ["S", "4e", 0, 0.4481, 0.25], ["O", "8f", 0.0009, 0.2378, 0.3988], ["O", "8f", 0.0922, 0.3534, 0.7955], ["O", "8f", 0.2457, 0.4812, 0.6228]], "relaxed_in": "r²SCAN+D4", "starting_structure": "a measured one from the Crystallography Open Database", "before_relaxation": {"space_group": "C2/c", "cell": {"a": 13.67, "b": 4.193, "c": 8.139, "beta": 107.46}, "sites": [["Eu", "8f", 0.1698, 0.0046, 0.0847], ["S", "4e", 0, 0.4598, 0.25], ["O", "8f", 0.0003, 0.2309, 0.3951], ["O", "8f", 0.0925, 0.3553, 0.7958], ["O", "8f", 0.2461, 0.4889, 0.6237]]}}, "values": {"volume_Å3_per_atom": 12.33, "density_g_per_cm3": 6.46, "formation_energy_eV_per_atom": -2.624, "band_gap_eV": 0.0, "magnetic_order": "ferromagnetic", "net_spin_moment_μB_per_formula_unit": 12.0, "largest_atomic_spin_moment_μB": 5.97}, "measured": ["Measured at an unlisted temperature: a = 13.670 Å, b = 4.193 Å, c = 8.139 Å and β = 107.46° (Zeitschrift für anorganische und allgemeine Chemie 628, 2171, 2002; COD 1531329). The relaxed volume is 0.2% smaller. In the measured cell, the relaxed fractional coordinates put every atom within 0.05 Å of its measured place."], "notes_on_the_results": {"notes": ["Relaxed Eu₂O₂(SO₄): space group C2/c, 18 atoms in the primitive cell, 12.33 Å³ per atom, 6.46 g/cm³", "Neighbours: Eu has 8 O at 2.29 to 2.72 Å [1 more O at 3.21 Å]. S has 4 O (2 at 1.47 and 2 at 1.49 Å). O1 has 1 S at 1.49 Å and 2 Eu at 2.56 Å. O2 has 1 S at 1.47 Å and 2 Eu at 2.67 and 2.72 Å. O3 has 4 Eu (1 at 2.29, 2 at 2.32 and 1 at 2.35 Å). The shortest Eu–Eu distance is 3.57 Å.", "Formation energy: −2.624 eV per atom, from distorted bcc Eu (space group Cmme, antiferromagnetic in r²SCAN+D4), orthorhombic S₈ (space group Fddd) and O₂ molecules.", "A moment of about 6 μB marks Eu as trivalent, or nearly so. The real trivalent ion has no moment in its ground state, since its orbital moment, which is left out here, cancels its spin. r²SCAN+D4 also puts its one empty majority-spin 4f level at or just above the Fermi level, which closes any real gap or makes it far too narrow.", "Magnetism: undecided, since the lowest states are too close to rank with confidence. One has opposed spins and no net moment, and the results here are for another, which is ferromagnetic, with a net moment of 12.00 μB per formula unit (μ₀M = 1.260 T). The moments within atomic spheres, whose radii are about 0.4 of each atom's shortest bond and so grow with it, are Eu 5.97, O3 −0.15 μB.", "This is the lowest state found from 11 collinear starts. On the structure relaxed from parallel spins, rougher runs with fewer k-points give the states these energies in meV per Eu, by the share of Eu–Eu pairs that are opposed: parallel, 0; none at 3.57 Å, none at 3.61 Å and all at 4.43 Å, +0.3; half at 3.57 Å, half at 3.61 Å and half at 4.43 Å, +12.8; all at 3.57 Å, none at 3.61 Å and none at 4.43 Å, +14.1. With the full k-points, and relaxed only where that promised a gain, the best other state lies 0.3 meV per Eu higher. The list leaves out further states, from +14.2 up.", "Band gap (r²SCAN+D4): none, or under 0.05 eV, as the valence and conduction bands touch or nearly do. They are at most 0.04 eV apart, and the search goes no further. The density of states at the Fermi level, averaged over about 0.1 eV, is 0.10 per eV per atom. Its spin polarisation is 100%, in favour of the majority spin. It is a half-metal: the minority spin has a gap of 5.02 eV, with the Fermi level 1.01 eV above the gap's lower edge. But r²SCAN puts europium's filled 4f states too high, which often closes a gap, and makes what is said of the two spins unreliable. The electrons here nearly fill whole bands, so the real crystal may well be a semiconductor."], "on_the_method": {"caveats": ["A moment of about 6 μB marks Eu as trivalent, or nearly so. The real trivalent ion has no moment in its ground state, since its orbital moment, which is left out here, cancels its spin. r²SCAN+D4 also puts its one empty majority-spin 4f level at or just above the Fermi level, which closes any real gap or makes it far too narrow.", "The density of states at the Fermi level, averaged over about 0.1 eV, is 0.10 per eV per atom. Its spin polarisation is 100%, in favour of the majority spin. It is a half-metal: the minority spin has a gap of 5.02 eV, with the Fermi level 1.01 eV above the gap's lower edge. But r²SCAN puts europium's filled 4f states too high, which often closes a gap, and makes what is said of the two spins unreliable."]}}, "run_times": {"this_calculation": ["r²SCAN+D4 single point (18 atoms, 48 k-points, spin-polarised): 16 s on 4 vCPUs (AMD EPYC).", "r²SCAN+D4 single point, 16 runs (spin-polarised): from 8 s (18 atoms, 128 k-points, light settings) to 57 s (36 atoms, 216 k-points) on 16 vCPUs, summing to 4.8 min.", "r²SCAN+D4 relaxation (18 atoms, 200 k-points, spin-polarised, 6 steps): 31 s on 16 vCPUs (AMD EPYC).", "r²SCAN+D4 single point with band energies, 3 runs (18 atoms, 432 k-points, spin-polarised): from 23 s (bands at 10 k-points) to 2.3 min (bands at 283 k-points) on 16 vCPUs, summing to 3.5 min.", "Together these used 2.4 vCPU-hours."]}}